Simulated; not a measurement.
{"material": "amorphous Hf₈₆Ti₁₄ oxide", "family": "amorphous high-κ oxides", "design": {"base": "Hf", "second": "Ti", "second_percent": 14, "third": null, "third_percent": 0, "fourth": null, "fourth_percent": 0, "nitrogen": 0}, "nominal_atomic_percent": {"Hf": 28.67, "O": 66.67, "Ti": 4.67}, "method": "The learned potential PET-MAD-S 1.6 cooled 6 melts of about 100 atoms (starting temperature 4100 to 4400 K) at 90 to 97 K/ps, with its pressure corrected to DFT's, to 45% of their starting temperature, and then to 300 K in a few ps. r²SCAN+rVV10 then relaxed each glass's atoms and volume at 0 K. Springs kept the hot anions from pairing. So fast a quench leaves more disorder than a real glass has, and the composition may really crystallise or unmix. VASP then calculated the cells in r²SCAN+rVV10 at one k-point, without spin. A cell counts as relaxed if no force is over 0.15 eV/Å. A learned potential proposes how the ions follow a strain or a field, and directions in which it slides are pinned. That can leave one cell's modulus a fifth too high. The moduli are Voigt's averages, an upper bound. Neighbours are counted within 1.32 times the cation's usual distance to its three nearest anions, and their means are over the cations. The mean bond length averages each kind of bond's median. The formation energy is from the elements' crystals and molecules, whose runs had their own cutoff and k-meshes, with no correction. The electrons' responses are plain r²SCAN's. The spectrum is of independent electrons on a finer mesh, with the empty bands raised by HSE06's shift. Tauc's line is fitted where α is 30,000 to 200,000 per cm, and no gap is given where it ends well below the cells' lowest transitions. The index is at 633 nm, from ε∞ in a finite field, with that spectrum's dispersion.", "check_against_measurements": {"summary": "Against measurements on dense films and bulk glasses of oxides and oxynitrides, this method's mean error, and its root-mean-square error in a change, were: density 1% low and 5% (45 cases); Young's modulus 18% low and 21% (29 cases); index 1% high and 3% (34 cases); dielectric constant κ 3% low and 37% (76 cases); Tauc gap 13% low and 23% (31 cases, and 1 with no value). Over amorphous materials of all sorts, they were 1% high and 2% for 50 bond lengths, and 1% high and 13% for 53 coordination numbers. No formation energy or thermal conductivity was compared.", "properties": {"density": {"bar": "met", "least_change_taken_as_resolved": "12%"}, "Young's modulus": {"bar": "missed, with an error in a change of 21% (23% among films), against a bar of 11% and 64% for predicting no change", "least_change_taken_as_resolved": "26%"}, "refractive index": {"bar": "missed, with an error in a change of 4.1% among films, against a bar of 3.5% and 19% for predicting no change", "least_change_taken_as_resolved": "7%"}, "dielectric constant κ": {"bar": "missed, with an error in a change of 37% (45% among films), against a bar of 15% and 90% for predicting no change", "least_change_taken_as_resolved": "57%"}, "Tauc gap": {"bar": "missed, with an error in a change of 23%, against a bar of 9% and 39% for predicting no change", "least_change_taken_as_resolved": "26%"}, "mean bond length": {"bar": "missed, with an error in a change of 2.7% among films, against a bar of 2% and 22% for predicting no change", "least_change_taken_as_resolved": "4%"}, "mean coordination number": {"bar": "missed, with an error in a change of 13% (15% among films), against a bar of 10% and 69% for predicting no change", "least_change_taken_as_resolved": "17%"}}}, "density_g_per_cm3": {"mean": 8.9, "standard_error": 0.071, "cells": 6}, "youngs_modulus_gpa": {"mean": 159.741, "standard_error": 4.036, "cells": 6}, "refractive_index": {"mean": 2.151, "standard_error": 0.009, "cells": 4}, "static_dielectric_constant": {"mean": 21.928, "standard_error": 0.845, "cells": 4}, "tauc_gap_ev": {"mean": 4.24, "standard_error": 0.079, "cells": 4}, "mean_coordination": {"mean": 6.39, "standard_error": 0.049, "cells": 6}, "mean_bond_length_angstrom": {"mean": 2.086, "standard_error": 0.002, "cells": 6}, "formation_energy_ev_per_atom": {"mean": -3.682, "standard_error": 0.004, "cells": 6}, "reuss_lower_bound_on_youngs_modulus_gpa": 148.889, "neighbours": {"Hf": {"O": {"number": 6.541, "median_distance_angstrom": 2.107}}, "O": {"Hf": {"number": 2.812, "median_distance_angstrom": 2.107}, "Ti": {"number": 0.382, "median_distance_angstrom": 1.929}}, "Ti": {"O": {"number": 5.464, "median_distance_angstrom": 1.929}}}, "spectrum": {"note": "Near and below the gap it includes the defect states that so fast a quench leaves.", "photon_energy_ev": [3.2, 3.7, 4.2, 4.7, 5.2, 5.7, 6.2, 6.7, 7.2], "epsilon_2": [0.0, 0.0, 0.0, 0.086, 0.615, 1.3, 1.785, 2.492, 3.526]}, "notes_on_the_results": {"remarks": ["HSE06's highest filled and lowest empty levels at Γ, which may be a defect's, lie 4.52, 4.58, 4.31, 4.46 eV apart in the cells. It puts the six levels on each side of the gap 1.24 eV further apart, on average, than r²SCAN does.", "Tauc's line is fitted to the cells' mean r²SCAN spectrum of independent electrons, raised by that much, where α is 30,000 to 200,000 cm⁻¹. α first reaches 10,000 cm⁻¹ at 4.75 eV and 100,000 cm⁻¹ at 5.40 eV.", "The cells' own indices are 2.149, 2.159, 2.171, 2.126, and those cells' mean density is 8.899 g/cm³."]}, "run_times": ["melt and quench on the learned potential PET-MAD-S 1.6 (with VASP's single points, to correct its pressure), 6 runs (99 to 102 atoms): 3,629 to 7,085 s each on 4 vCPUs (AMD EPYC, Intel Xeon).", "r²SCAN+rVV10 relaxation in VASP, 6 runs (99 to 102 atoms): 556 to 4,049 s each on 16 vCPUs (AMD EPYC, Intel Xeon).", "r²SCAN response to a field in VASP, 4 runs (99 to 102 atoms): 804 to 2,053 s each on 16 vCPUs (AMD EPYC, Intel Xeon).", "r²SCAN+rVV10 force constants in VASP, 4 runs (99 to 102 atoms): 617 to 2,184 s each on 16 vCPUs (AMD EPYC, Intel Xeon).", "r²SCAN+rVV10 elastic constants in VASP, 6 runs (99 to 102 atoms): 1,114 to 2,210 s each on 16 vCPUs (AMD EPYC, Intel Xeon).", "HSE06 levels in VASP, 4 runs (99 to 102 atoms): 200 to 335 s each on 16 vCPUs (AMD EPYC, Intel Xeon).", "r²SCAN optical spectrum in VASP, 4 runs (99 to 102 atoms): 556 to 838 s each on 16 vCPUs (AMD EPYC, Intel Xeon)."]}